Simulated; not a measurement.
{"formula": "Ti2Sn", "space_group": "P6_3/mmc", "property": "Seebeck coefficient against doping and temperature", "of": {"carriers": "holes"}, "method": {"name": "Boltzmann equation at a constant relaxation time, on HSE06's bands with spin–orbit coupling, as our own script fitted them to its levels and r²SCAN's", "program": "The DFT code and BoltzTraP2 26.3.1", "known_error": "In our tests on five undoped semimetals at 300 K, it had the wrong sign in two, and missed the measured coefficients by 8 to 79 μV/K, while it gave another, Fe₂VAl, a false gap of about 1 eV. In our tests on 16 doped crystals with gaps under 1 eV in r²SCAN, it missed 66 measured coefficients by 20 μV/K in the median, and nine in ten by under 70."}, "notes": ["BoltzTraP2 interpolated the bands from 441 k-points that symmetry leaves distinct, and misses further points near the edges by about 5 meV.", "Each mass is that of one parabolic band with as many holes and the same conductivity or Seebeck coefficient. Those are of the holes alone, and count the undoped crystal's own among them.", "The values without an axis are for grains of all orientations side by side.", "While one sign of carrier conducts, the coefficient depends on how the relaxation time changes with energy, and not on its length. The second set of values has scattering in proportion to the density of states, which in doped crystals missed measurements by more, nearly always falling short, and sometimes had the wrong sign.", "Doping only moves the Fermi level in the static crystal's bands, which is crude at 10²¹ per cm³. Phonon drag and polarons are left out, and whether the crystal can be so doped or so heated isn't calculated.", "The remaining notes are on the crystal's structure and ground state.", "A real form can lie above another if it is made at high pressure or temperature. DFT can also misrank two forms, as r²SCAN puts rutile above anatase, and hcp Co above bcc."], "caution": "Some of these results are doubtful; see the notes after them.", "structure": {"cell": {"a": 4.734, "c": 5.626}, "sites": [["Ti", "2a", 0, 0, 0], ["Ti", "2c", "1/3", "2/3", 0.25], ["Sn", "2d", "1/3", "2/3", 0.75]], "relaxed_in": "r²SCAN", "starting_structure": "a measured one from the Crystallography Open Database"}, "values": {"net_doping_per_cm3": [1e+18, 1e+19, 1e+20, 1e+21], "seebeck_coefficient_microvolt_per_K": {"300 K": [16, 22, 76, 75], "600 K": [-4, -3, 15, 90], "900 K": [-6, -5, 2, 60]}, "seebeck_coefficient_with_scattering_by_density_of_states_microvolt_per_K": {"300 K": [-33, -31, -1, 48], "600 K": [-22, -21, -13, 38], "900 K": [-10, -10, -8, 16]}, "seebeck_coefficient_by_axis_microvolt_per_K": {"a": {"300 K": [22, 28, 83, 87], "600 K": [6, 9, 29, 106], "900 K": [0, 1, 10, 75]}, "c": {"300 K": [12, 19, 72, 67], "600 K": [-10, -9, 8, 79], "900 K": [-10, -9, -2, 50]}}, "conductivity_over_relaxation_time_1e18_per_ohm_m_s": {"300 K": [19, 19, 22, 76], "600 K": [46, 46, 47, 72], "900 K": [72, 72, 72, 83]}, "conductivity_over_relaxation_time_by_axis_1e18_per_ohm_m_s": {"a": {"300 K": [9.9, 9.9, 11, 42], "600 K": [25, 25, 25, 43], "900 K": [42, 42, 42, 50]}, "c": {"300 K": [39, 39, 43, 140], "600 K": [89, 89, 89, 130], "900 K": [130, 130, 130, 150]}}, "undoped_seebeck_coefficient_microvolt_per_K": {"300 K": 15, "600 K": -5, "900 K": -6}, "undoped_seebeck_coefficient_with_scattering_by_density_of_states_microvolt_per_K": {"300 K": -34, "600 K": -22, "900 K": -10}, "undoped_seebeck_coefficient_by_axis_microvolt_per_K": {"a": {"300 K": 21, "600 K": 6, "900 K": 0}, "c": {"300 K": 12, "600 K": -11, "900 K": -10}}, "undoped_conductivity_over_relaxation_time_1e18_per_ohm_m_s": {"300 K": 19, "600 K": 46, "900 K": 72}, "undoped_conductivity_over_relaxation_time_by_axis_1e18_per_ohm_m_s": {"a": {"300 K": 9.9, "600 K": 25, "900 K": 42}, "c": {"300 K": 39, "600 K": 89, "900 K": 130}}, "undoped_carriers_of_each_sign_per_cm3": {"300 K": 9.7e+19, "600 K": 3e+20, "900 K": 6.2e+20}, "fermi_level_below_the_valence_band_top_eV": {"300 K": [-0.02, -0.02, 0.0, 0.08], "600 K": [-0.02, -0.02, -0.01, 0.07], "900 K": [-0.02, -0.02, -0.02, 0.05]}, "conductivity_mass_in_electron_masses": {"300 K": [0.3, 0.3, 0.31, 0.38], "600 K": [0.4, 0.4, 0.4, 0.45], "900 K": [0.51, 0.51, 0.51, 0.56]}, "seebeck_mass_in_electron_masses": {"300 K": [3.4, 3.4, 3.3, 2.7], "600 K": [2.8, 2.8, 2.7, 2.5], "900 K": [2.5, 2.5, 2.5, 2.4]}, "highest_power_factor_over_relaxation_time_1e10_W_per_m_K2_s": {"300 K": 52, "600 K": 58, "900 K": 30}, "doping_at_that_power_factor_per_cm3": {"300 K": 5e+20, "600 K": 1e+21, "900 K": 1e+21}, "seebeck_coefficient_at_that_power_factor_microvolt_per_K": {"300 K": 107, "600 K": 90, "900 K": 60}, "gap_of_these_bands_eV": 0.0}, "ground_state": {"method": "r²SCAN", "program": "dft", "energy_above_hull_meV_per_atom": 14, "magnetic_order": "none"}, "notes_on_the_results": {"notes": ["The bands are r²SCAN's, corrected by a fit to HSE06's own levels at 72 k-points. Near the edges the fit misses a point that is left out of it by about 22 meV, on average.", "The bands have next to no gap or overlap, against an overlap of 0.07 eV in r²SCAN with spin–orbit coupling. A narrow gap or an overlap can change much with the method, and these results with it.", "Within 0.3 eV of their top, the valence bands have maxima at a point near k = (0.5, 0, 0.17) (6 valleys) and at a point near k = (0.32, 0.08, 0.22) (12 valleys, 0.01 eV lower). Here k is in the reciprocal axes of the conventional cell. Near the valence band's top the fit misses one of HSE06's own levels by 44 meV, so a valley there may be only the fit's, and the holes' masses and coefficients may be well off. Near the conduction band's bottom the fit misses one of HSE06's own levels by 41 meV. Valleys with a barrier of under 15 meV between them count as one.", "If the real crystal has a gap, even HSE06 may leave it too narrow or closed, since the structure was relaxed without one, which can move the bonds that set it.", "The undoped crystal's own electrons and holes change the coefficient by 10 μV/K or more up to 10²⁰ per cm³ at 300 K, up to 10²¹ at 600 K and up to 10²¹ at 900 K, and the second set's often at heavier doping and lower temperature too. Those values, of which some even have their sign reversed, hang on the gap, and on giving electrons and holes the same relaxation time.", "The undoped values hang on the gap, and the coefficient above all on the assumption that electrons and holes have the same relaxation time. At 300 K the two sets disagree even in its sign, so the bands alone don't settle it.", "The highest power factor is sought among the dopings of 10¹⁷ to 10²¹ per cm³ that give the coefficient the carriers' own sign, and leave the Fermi level within 0.5 eV of the gap. At 600 and 900 K it is still rising at one of those limits. At 600 and 900 K its coefficient is under 100 μV/K in size, so the carriers' own conduction of heat would leave a poor thermoelectric.", "The remaining notes are on the crystal's structure and ground state.", "The crystal lies 14 meV per atom above another structure of this formula, one from Alexandria in space group Pnma."]}, "run_times": {"this_property": ["r²SCAN+SOC single point with band energies, 10 runs (6 atoms, 648 k-points): from 11 s (bands at 12 k-points) to 34 s (bands at 40 k-points) on 16 vCPUs (AMD EPYC), summing to 4.0 min.", "Gaussian-process model of a hybrid's correction to the bands, 5 runs: 2 to 5 s each on 4 vCPUs (AMD EPYC), summing to 15 s.", "HSE06+SOC single point with band energies, 4 runs (6 atoms, 4×4×4 k-mesh, light settings): from 3.0 min (bands at 14 k-points) to 4.9 min (bands at 18 k-points) on 16 vCPUs (AMD EPYC), summing to 15 min.", "BoltzTraP2, band interpolation and Boltzmann transport (6 atoms, 8 bands, 441 irreducible k-points): 37 s on 4 vCPUs (AMD EPYC).", "BoltzTraP2, band interpolation and search for valleys (6 atoms, 8 bands, 441 irreducible k-points): 24 s on 4 vCPUs (AMD EPYC).", "Together these used 5.1 vCPU-hours."]}}